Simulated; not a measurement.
{"formula": "V3GaN", "space_group": "Pm-3m", "property": "Bader charges", "method": {"name": "r²SCAN, with Bader's analysis of the density", "program": "our DFT code", "known_error": "In our tests on over 100 crystals, our DFT code's and VASP's mean charges of an element differed by 0.01 e in the median, and by about 0.3 e at most, in perchlorates, where our DFT code's match a calculation with all the electrons."}, "notes": ["A Bader charge is not an oxidation state: in a salt it's usually smaller, and in an alloy it also counts how the atoms share the space.", "Our own script averages the atoms' charges, and gives any maximum of the density on a bond between two like atoms of a non-metal or metalloid to those atoms.", "Electrons between the atoms, as in an electride, count as an atom's unless the density has a maximum there.", "The remaining notes are on the crystal's structure and ground state.", "r²SCAN can give a metal moments that are too large, or that the real one lacks, and can choose the wrong order."], "caution": "The crystal's structure or ground state is in some doubt; see the notes after the results.", "structure": {"cell": {"a": 3.955}, "sites": [["V", "3c", 0, 0.5, 0.5], ["Ga", "1a", 0, 0, 0], ["N", "1b", 0.5, 0.5, 0.5]], "relaxed_in": "r²SCAN", "starting_structure": "a calculated one from the Alexandria database"}, "values": {"mean_charges_e": {"V": 0.98, "Ga": -1.04, "N": -1.9}, "mean_basin_volumes_Å3": {"V": 10.9, "Ga": 19.3, "N": 9.8}}, "ground_state": {"method": "r²SCAN", "program": "our DFT code", "energy_above_hull_meV_per_atom": 72, "magnetic_order": "antiferromagnetic"}, "notes_on_the_results": {"notes": ["The remaining notes are on the crystal's structure and ground state.", "Another structure of this formula, one from the Materials Project in space group Cmcm, lies 67 meV per atom below the crystal.", "In its magnetic order, a distortion strains the crystal by up to 2.7%, which is averaged out in the structure that is given."]}, "run_times": {"this_property": ["Our DFT code, r²SCAN single point with Bader charges (10 atoms, 9×9×9 k-mesh, spin-polarised): 40 s on 16 vCPUs (Intel Xeon)."]}}